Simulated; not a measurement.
{"material": "6 layers of MoS₂, stacked as AbA BcB AbA BcB CaC BcB", "series": ["6 layers of MoS₂: the stacking changes"], "method": "Plane-wave PAW DFT in VASP, with static nuclei and a dipole correction, for a free-standing stack. It's relaxed in r²SCAN+rVV10 at 380 eV and 12×12 k-points, and again in each of rev-vdW-DF2, optB86b-vdW and LDA, on that method's own lattice. The lattice is the lone layer's. HSE06-D3(BJ) gives single points on the r²SCAN+rVV10 structures, at 350 eV and 6×6 k-points. Levels are generalised Kohn–Sham ones, on the mesh and the lines of symmetry, or for HSE06 on its mesh and at the main method's edges and valleys. Spin–orbit coupling is left out unless it's named, and starts with spin were tried in r²SCAN+rVV10. Each layer's type of structure is assumed, and it may never have been made in that form. The stacking is chosen, and keeps its threefold symmetry. It needn't be the lowest. The FFT grids are set by hand, so that compared runs share them, and VASP warns wherever one is under its accurate size.", "definitions": "A stacking's letters are its planes' sites from the bottom, with capitals for the anions and a space between layers. Two layers are parallel if the sites run the same way from the first plane of each to its second. The binding energy is against the layers alone on the same lattice, per area of one interface, and a spacing is between the facing planes of atoms. The potential's step is the electrostatic potential in the vacuum above less that below, and so is positive where the dipole points up. An electron's vacuum level is that much higher below than above. The polarisation is the dipole per area, which is ε₀ times the step. The moved electrons are those that cross the middle of a gap as the layers are put together.", "known_errors": ["Against measurements, r²SCAN+rVV10's mean absolute error, as a share of their mean, is 16% for the steps of BN's and four dichalcogenides' parallel stacks of 2 to 6 layers (chiefly Wang et al., arXiv:2108.07659, and Cao et al., arXiv:2407.20303; 14 values, mostly too low; 18% in changes between like cases, with 13 of 16 the right way; mark met); 0.3% for hexagonal layers' lattice constants, against their bulk crystals' (11 values, mostly too high; 2.2% in changes between like cases, with 53 of 53 the right way; mark met); 1.6% for the distances between layers' middles, against their bulk crystals' (13 values, mostly too high; 3.4% in changes between like cases, with 67 of 67 the right way; mark met). The marks are our own, and were set beforehand.", "r²SCAN+rVV10's steps are 10% off measured ones in bilayers and 20% in thicker stacks, for BN and dichalcogenides. It puts MoS₂'s above those of WS₂, MoSe₂ and WSe₂, where the one study of all four puts it lowest.", "The LDA has no long-range dispersion. Its binding energies in an early sample of bilayers differ from r²SCAN+rVV10's by 34% (144 cases, mostly below, and 50% at worst).", "Band edges and gaps weren't checked against measurements. These methods' gaps, HSE06's included, are usually under a free layer's quasiparticle gap."], "layers": [{"layer": "MoS₂", "structure": "trigonal prismatic (H)", "r²SCAN+rVV10": {"own_lattice_constant_A": 3.171, "strain_percent": 0.0, "size_of_its_own_step_V": 0.0}}], "each_layer_against_the_one_below": ["parallel", "parallel", "parallel", "parallel", "parallel"], "lattice_constant_A": {"r²SCAN+rVV10": 3.171, "rev-vdW-DF2": 3.163, "optB86b-vdW": 3.161, "LDA": 3.12}, "binding_energy_meV_per_A2": {"r²SCAN+rVV10": 22.18, "LDA": 12.56}, "spacings_from_the_bottom_A": {"r²SCAN+rVV10": [3.103, 3.094, 3.093, 3.094, 3.104], "rev-vdW-DF2": [3.016, 3.016, 3.015, 3.015, 3.016], "optB86b-vdW": [3.037, 3.036, 3.036, 3.035, 3.037], "LDA": [2.888, 2.899, 2.901, 2.897, 2.888]}, "potential's_step_mV": {"r²SCAN+rVV10": -56.5, "rev-vdW-DF2": -63.5, "optB86b-vdW": -59.5, "LDA": -82.4, "HSE06-D3(BJ)": -51.8}, "methods_agree_on_its_sign": "yes", "polarisation_pC_per_m": {"r²SCAN+rVV10": -0.5, "rev-vdW-DF2": -0.562, "optB86b-vdW": -0.527, "LDA": -0.73, "HSE06-D3(BJ)": -0.459}, "rise_of_the_mean_potential_at_the_atoms_from_each_layer_to_the_next_mV": {"r²SCAN+rVV10": [-45.5, 54.4, -55.6, -55.3, 45.4], "rev-vdW-DF2": [-51.5, 60.6, -62.3, -61.7, 51.4], "rev-vdW-DF2 with spin–orbit coupling": [-51.4, 60.5, -62.2, -61.6, 51.3], "optB86b-vdW": [-48.6, 56.7, -58.3, -57.9, 48.6], "LDA": [-66.7, 78.3, -80.8, -79.8, 66.6], "HSE06": [-42.2, 50.0, -51.0, -50.7, 42.1]}, "electrons_moved_up_across_each_gap_1e12_per_cm2": {"r²SCAN+rVV10": [1.69, -1.8, 1.79, 1.77, -1.68]}, "gap_eV": {"r²SCAN+rVV10": 1.057, "rev-vdW-DF2": 0.904, "rev-vdW-DF2 with spin–orbit coupling": 0.875, "optB86b-vdW": 0.941, "LDA": 0.757, "HSE06": 1.469}, "valence_and_conduction_edges_against_the_vacuum_above_eV": {"r²SCAN+rVV10": [-5.502, -4.445], "rev-vdW-DF2": [-5.507, -4.602], "rev-vdW-DF2 with spin–orbit coupling": [-5.504, -4.629], "optB86b-vdW": [-5.483, -4.542], "LDA": [-5.389, -4.633], "HSE06": [-5.74, -4.271]}, "their_places": {"r²SCAN+rVV10": ["Γ, with 1%, 7%, 17%, 33%, 34% and 8% on the layers from the bottom", "K, with 0%, 0%, 100%, 0%, 0% and 0% on the layers from the bottom"], "rev-vdW-DF2 with spin–orbit coupling": ["Γ, with 1%, 6%, 14%, 33%, 38% and 9% on the layers from the bottom", "0.56 of the way from Γ to K, with 10%, 22%, 38%, 21%, 7% and 2% on the layers from the bottom"], "HSE06": ["Γ, with 1%, 8%, 19%, 33%, 31% and 7% on the layers from the bottom", "K, with 0%, 0%, 100%, 0%, 0% and 0% on the layers from the bottom"]}, "r²SCAN+rVV10_structure": {"cell_A": [[2.7463, -1.5856, 0.0], [2.7463, 1.5856, 0.0], [0.0, 0.0, 49.0]], "fractional_positions": {"S": "0.0000 0.0000 0.1511; 0.0000 0.0000 0.2147; 0.3333 0.3333 0.2781; 0.3333 0.3333 0.3417; 0.0000 0.0000 0.4048; 0.0000 0.0000 0.4684; 0.3333 0.3333 0.5316; 0.3333 0.3333 0.5952; 0.6667 0.6667 0.6583; 0.6667 0.6667 0.7219; 0.3333 0.3333 0.7853; 0.3333 0.3333 0.8489", "Mo": "0.3333 0.3333 0.1829; 0.6667 0.6667 0.3099; 0.3333 0.3333 0.4366; 0.6667 0.6667 0.5633; 0.0000 0.0000 0.6901; 0.6667 0.6667 0.8171"}}, "run_times": ["r²SCAN+rVV10 relaxation in VASP, 3 runs (3 atoms): 91 to 181 s each on 8 vCPUs (AMD EPYC).", "r²SCAN+rVV10 relaxation in VASP (18 atoms): 1,024 s on 16 vCPUs (AMD EPYC).", "r²SCAN+rVV10 single point and bands in VASP (18 atoms): 474 s on 32 vCPUs (AMD EPYC).", "rev-vdW-DF2 relaxation in VASP, 2 runs (3 atoms): 71 to 110 s each on 8 vCPUs (AMD EPYC).", "rev-vdW-DF2 relaxation in VASP (18 atoms): 419 s on 16 vCPUs (AMD EPYC).", "rev-vdW-DF2 single point and bands in VASP (18 atoms): 248 s on 32 vCPUs (Intel Xeon).", "rev-vdW-DF2 single point and bands with spin–orbit coupling in VASP (18 atoms): 1,327 s on 32 vCPUs (AMD EPYC).", "optB86b-vdW relaxation in VASP, 2 runs (3 atoms): 59 to 67 s each on 8 vCPUs (AMD EPYC).", "optB86b-vdW relaxation in VASP (18 atoms): 371 s on 16 vCPUs (AMD EPYC).", "optB86b-vdW single point and bands in VASP (18 atoms): 197 s on 32 vCPUs (AMD EPYC).", "LDA relaxation in VASP, 2 runs (3 atoms): 29 to 36 s each on 8 vCPUs (AMD EPYC, Intel Xeon).", "LDA relaxation in VASP (18 atoms): 594 s on 16 vCPUs (AMD EPYC).", "LDA single point and bands in VASP (18 atoms): 141 s on 32 vCPUs (AMD EPYC).", "r²SCAN+rVV10 single points with spin in VASP (18 atoms): 1,805 s on 16 vCPUs (Intel Xeon).", "r²SCAN+rVV10 single points of the layers, together and alone, in VASP (18 atoms): 1,121 s on 16 vCPUs (Intel Xeon).", "HSE06-D3(BJ) single point in VASP (18 atoms): 1,951 s on 32 vCPUs (AMD EPYC)."]}